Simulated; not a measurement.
{"formula": "AgSbO3", "space_group": "Fd-3m", "property": "relaxed structure and ground state", "method": {"name": "BLYP", "program": "dft", "in_general": "The crystal is relaxed with density functional theory in a plane-wave PAW code, using BLYP, a GGA functional, with spin. DFT starts from a learned potential's guess (PET-MAD or PET-OMat) where that lies near the starting structure, and from the starting structure too where the guess goes far. A few collinear magnetic orders are tried wherever a moment survives, and the relaxation keeps the starting symmetry unless such an order lowers it. All this is at 0 K, for perfectly ordered crystals, without zero-point energy, spin–orbit coupling, a Hubbard U or long-range dispersion forces."}, "values": {"volume_Å3_per_atom": 14.69, "density_g_per_cm3": 6.28, "formation_energy_eV_per_atom": -0.934, "band_gap_eV": 0.0, "magnetic_order": "none"}, "structure": {"origin_choice": 2, "cell": {"a": 10.552}, "sites": [["Ag", "16c", 0, 0, 0], ["Sb", "16d", 0.5, 0.5, 0.5], ["O", "48f", 0.4251, 0.125, 0.125]], "relaxed_in": "BLYP", "starting_structure": "a measured one from the Crystallography Open Database", "before_relaxation": {"space_group": "Fd-3m", "origin_choice": 2, "cell": {"a": 10.244}, "sites": [["Ag", "16c", 0, 0, 0], ["Sb", "16d", 0.5, 0.5, 0.5], ["O", "48f", 0.426, 0.125, 0.125]]}}, "measured": ["Measured at 298 K: a = 10.244 Å (Laurita et al., Inorganic Chemistry, 2013; COD 4336321). The relaxed volume is 9.3% larger. In the measured cell, the relaxed fractional coordinates put every atom within 0.01 Å of its measured place."], "notes_on_the_results": {"notes": ["Relaxed AgSbO₃: space group Fd-3m, 20 atoms in the primitive cell, 14.69 Å³ per atom, 6.28 g/cm³", "Neighbours: Ag has 6 O at 2.63 Å. Sb has 6 O at 2.03 Å [SbO₆ octahedron, angles 85 to 95°]. O has 2 Sb at 2.03 Å (134° apart) and 2 Ag at 2.63 Å. The shortest Ag–Ag distance is 3.73 Å, Ag–Sb 3.73 Å and Sb–Sb 3.73 Å.", "Formation energy: −0.934 eV per atom, from fcc Ag (space group Fm-3m), rhombohedral Sb (space group R-3m) and O₂ molecules.", "Magnetism: no moments. No lower state came from starting with parallel or opposed spins.", "Band gap (BLYP): none, or under 0.05 eV, as the valence and conduction bands touch or nearly do. The density of states at the Fermi level, averaged over about 0.1 eV, is 0.03 per eV per atom."]}, "run_times": {"this_calculation": ["BLYP single point, 7 runs: from 8 s (20 atoms, 4×4×4 k-mesh, spin-polarised, light settings) to 50 s (40 atoms, 32 k-points, spin-polarised, light settings) on 4 vCPUs (AMD EPYC), summing to 2.9 min.", "BLYP relaxation, 2 runs (20 atoms): 17 s (5×5×5 k-mesh, 4 steps) and 19 s (4×4×4 k-mesh, 6 steps) on 4 vCPUs (AMD EPYC).", "BLYP relaxation (20 atoms, 7×7×7 k-mesh, 3 steps): 6 s on 16 vCPUs (AMD EPYC).", "BLYP single point with band energies, 2 runs (20 atoms, 6×6×6 k-mesh): 10 s (bands at 5 k-points) and 19 s (bands at 47 k-points) on 4 vCPUs (AMD EPYC).", "BLYP single point with band energies (20 atoms, 6×6×6 k-mesh, bands at 108 k-points): 8 s on 16 vCPUs (AMD EPYC).", "Together these used 20 vCPU-minutes."]}}